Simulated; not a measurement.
{"formula": "TaPd7Pt4", "space_group": "P-1", "property": "relaxed structure and formation energy", "method": {"name": "r²SCAN", "program": "dft", "known_error": "On alloys and other crystals with few anions or none in our tests, it missed measured formation enthalpies by 0.05 eV per atom and volumes by 1.5% on average. Its competing phases and elements may have used any of our builds. Put on one zero, their energies agreed within 0.13 meV per atom in nine of ten, but about one magnetic run in fifty ended in another state."}, "notes": ["A learned potential took the relaxation's first steps, and DFT finished it. No distortion of lower symmetry was looked for, except any that an order of spins or orbitals brings, so the crystal may be unstable against one.", "The values with spin–orbit coupling rest on a further run, with no atom moved. All the others leave it out.", "The hull is built from a list of measured and predicted phases of these elements, in the same method. Most of those were relaxed by a learned potential and then loosely by DFT, which in a few left the potential's cell as it was.", "In our tests the cohesive energies of 22 transition metals missed by 0.4 eV per atom on average, and a compound carries its elements' errors in proportion.", "The states at the Fermi level are averaged over about 0.1 eV.", "A label such as Pd1 counts that element's sites, in the structure's order.", "The formation energy is relative to bcc Ta, fcc Pd (ferromagnetic in r²SCAN, unlike the real metal; the moments lower that metal by about 10 meV per Pd atom) and fcc Pt.", "Our list of phases has no other structure of this formula, so none was compared."], "values": {"formation_energy_eV_per_atom": -0.265, "energy_above_hull_meV_per_atom": 37, "cohesive_energy_eV_per_atom": 5.21, "band_gap_eV": 0.0, "states_at_fermi_level_per_eV_per_atom": 0.95, "unenhanced_sommerfeld_coefficient_mJ_per_K2_per_mol_of_atoms": 2.24, "density_g_per_cm3": 15.57, "volume_Å3_per_atom": 15.16, "magnetic_order": "none", "formation_energy_with_spin_orbit_eV_per_atom": -0.263, "band_gap_with_spin_orbit_eV": 0.0, "states_at_fermi_level_with_spin_orbit_per_eV_per_atom": 0.85, "dimensions_of_bonding": 3, "is_polar": false, "nearest_neighbours_Å": {"Ta–Pt": 2.71, "Pt–Pt": 2.73, "Pd–Pt": 2.74, "Pd–Pd": 2.75}, "neighbours": {"Ta": "4 Pt (2 at 2.71 and 2 at 2.73 Å) and 8 Pd (2 at 2.76, 4 at 2.77 and 2 at 2.78 Å) [cuboctahedron]", "Pd1": "8 Pd at 2.76 to 2.79 Å, 2 Pt at 2.76 Å and 2 Ta at 2.78 Å [cuboctahedron]", "Pd2": "6 Pd at 2.75 to 2.83 Å, 5 Pt at 2.75 to 2.86 Å and 1 Ta at 2.76 Å [cuboctahedron]", "Pd3": "6 Pd (1 at 2.76, 4 at 2.79 and 1 at 2.80 Å) and 6 Pt at 2.77 to 2.83 Å [cuboctahedron]", "Pd4": "3 Pt (2 at 2.74 and 1 at 2.75 Å), 7 Pd at 2.75 to 2.80 Å and 2 Ta at 2.77 Å [cuboctahedron]", "Pt1": "4 Pt at 2.73 to 2.87 Å, 1 Ta at 2.73 Å and 7 Pd at 2.75 to 2.81 Å [cuboctahedron]", "Pt2": "1 Ta at 2.71 Å, 3 Pt (1 at 2.73, 1 at 2.79 and 1 at 2.87 Å) and 8 Pd at 2.74 to 2.86 Å [cuboctahedron]"}, "lowest_mixture_of_other_formulas": [{"formula": "TaPd4Pt4", "space_group": "I4/mmm", "share_of_atoms": 0.75, "formation_energy_eV_per_atom": -0.403, "structure_is_by_analogy": true}, {"formula": "Pd", "share_of_atoms": 0.25}], "energy_above_that_mixture_meV_per_atom": 37}, "structure": {"cell": {"a": 4.793, "b": 5.569, "c": 7.367, "alpha": 67.7, "beta": 89.96, "gamma": 90.09}, "sites": [["Ta", "1a", 0, 0, 0], ["Pd", "1c", 0, 0.5, 0], ["Pd", "2i", 0.1672, 0.0852, 0.3285], ["Pd", "2i", 0.3353, 0.6666, 0.6656], ["Pd", "2i", 0.4995, 0.7516, 0.9995], ["Pt", "2i", 0.164, 0.5904, 0.3272], ["Pt", "2i", 0.328, 0.1637, 0.6754]], "relaxed_in": "r²SCAN", "before_relaxation": {"source": "a calculated one from the Alexandria database", "space_group": "P-1", "cell": {"a": 4.856, "b": 5.596, "c": 7.41, "alpha": 68.06, "beta": 89.56, "gamma": 89.73}, "sites": [["Ta", "1a", 0, 0, 0], ["Pd", "1c", 0, 0.5, 0], ["Pd", "2i", 0.1673, 0.0848, 0.3287], ["Pd", "2i", 0.3353, 0.6667, 0.6654], ["Pd", "2i", 0.4982, 0.7517, 0.9994], ["Pt", "2i", 0.1641, 0.5899, 0.328], ["Pt", "2i", 0.3281, 0.1642, 0.6755]]}}, "notes_on_the_results": {"notes": ["No lower state came from starting with parallel or opposed spins."]}, "run_times": {"relaxation_and_ground_state": ["The learned potential PET-MAD, first guess at the structure, which DFT may not use (12 atoms): 12 s on 4 vCPUs (AMD EPYC).", "r²SCAN single point (12 atoms, 48 k-points, spin-polarised): 46 s on 4 vCPUs (Intel Xeon).", "r²SCAN single point, 21 runs: from 13 s (12 atoms, 192 k-points, spin-polarised, light settings) to 62 s (24 atoms, 96 k-points, spin-polarised, light settings) on 16 vCPUs, summing to 10 min.", "r²SCAN relaxation (12 atoms, 240 k-points, 5 steps): 22 s on 16 vCPUs (Intel Xeon).", "r²SCAN single point with band energies (12 atoms, 240 k-points, bands at 594 k-points): 45 s on 16 vCPUs (Intel Xeon).", "r²SCAN single point with density of states (12 atoms, 120 k-points, 960-point k-mesh for the density of states): 38 s on 16 vCPUs (Intel Xeon).", "r²SCAN+SOC single point with density of states (12 atoms, 120 k-points, 960-point k-mesh for the density of states): 2.9 min on 16 vCPUs (Intel Xeon).", "Together these used 4.1 vCPU-hours."]}}